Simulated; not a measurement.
{"formula": "ScRuRhGa", "space_group": "Pmmm", "property": "Bader charges", "method": {"name": "r²SCAN, with Bader's analysis of the density", "program": "our DFT code", "known_error": "In our tests on over 100 crystals, our DFT code's and VASP's mean charges of an element differed by 0.01 e in the median, and by about 0.3 e at most, in perchlorates, where our DFT code's match a calculation with all the electrons."}, "notes": ["A Bader charge is not an oxidation state: in a salt it's usually smaller, and in an alloy it also counts how the atoms share the space.", "Our own script averages the atoms' charges, and gives any maximum of the density on a bond between two like atoms of a non-metal or metalloid to those atoms.", "Electrons between the atoms, as in an electride, count as an atom's unless the density has a maximum there."], "values": {"mean_charges_e": {"Sc": 1.54, "Ru": -0.87, "Rh": -0.96, "Ga": 0.28}, "mean_basin_volumes_Å3": {"Sc": 9.2, "Ru": 18.5, "Rh": 18.4, "Ga": 12.8}}, "structure": {"cell": {"a": 3.188, "b": 4.273, "c": 4.326}, "sites": [["Sc", "1a", 0, 0, 0], ["Ru", "1d", 0.5, 0, 0.5], ["Rh", "1f", 0.5, 0.5, 0], ["Ga", "1g", 0, 0.5, 0.5]], "relaxed_in": "r²SCAN", "starting_structure": "a calculated one from the Alexandria database"}, "ground_state": {"method": "r²SCAN", "program": "our DFT code", "energy_above_hull_meV_per_atom": 0, "magnetic_order": "none"}, "run_times": {"this_property": ["Our DFT code, r²SCAN single point with Bader charges (4 atoms, 3,388 k-points): 32 s on 4 vCPUs (AMD EPYC)."]}}